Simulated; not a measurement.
{"material": "amorphous Ge₅₀Pb₃₆Al₁₄ oxide", "nominal_atomic_percent": {"Al": 5.45, "Ge": 19.46, "O": 61.09, "Pb": 14.01}, "how_its_cells_were_made": "The learned potential PET-MAD-S 1.6 cooled 6 melts of about 100 atoms (starting temperature 3400 to 3800 K) at 76 to 84 K/ps, with its pressure corrected to DFT's, to 45% of their starting temperature, and then to 300 K in a few ps. VASP, in r²SCAN+rVV10 without spin, then relaxed each glass's atoms and volume at 0 K. Springs kept the hot anions from pairing. So fast a quench leaves more disorder than a real glass has, and the composition may really crystallise or unmix.", "cell": "Number 3 of 6. One cell's values scatter about the glass's.", "atoms_in_the_cell": {"Al": 4, "Ge": 20, "O": 60, "Pb": 14}, "structure": {"method": "A learned potential's quench, last relaxed in r²SCAN+rVV10 by our DFT code.", "cubic_cell_side_angstrom": 11.583, "positions_angstrom": {"Al": [[2.22, 2.24, 5.72], [3.63, 4.77, 6.78], [7.14, 8.61, 1.18], [11.23, 0.95, 0.99]], "Ge": [[0.07, 1.68, 3.49], [7.63, 1.65, 1.65], [7.79, 6.75, 3.59], [10.88, 7.31, 4.65], [5.33, 2.08, 6.22], [0.26, 0.09, 5.91], [9.21, 10.76, 2.4], [9.23, 7.76, 7.25], [3.93, 7.88, 6.61], [5.3, 1.33, 9.21], [0.47, 9.99, 3.32], [6.68, 8.9, 5.8], [3.35, 3.83, 9.68], [11.2, 9.93, 8.36], [8.03, 2.63, 8.67], [1.07, 3.38, 0.02], [9.6, 3.16, 11.29], [8.09, 7.04, 10.41], [1.73, 8.5, 0.65], [3.18, 5.66, 0.57]], "O": [[1.83, 4.56, 1.12], [5.67, 8.13, 7.02], [10.87, 2.4, 2.14], [6.51, 2.53, 9.66], [8.41, 3.14, 1.01], [7.83, 3.7, 7.31], [11.04, 4.14, 11.58], [7.66, 5.02, 3.93], [6.61, 2.02, 5.06], [10.77, 7.84, 6.31], [8.57, 0.78, 2.9], [4.58, 5.71, 1.68], [8.23, 9.11, 6.57], [8.58, 1.06, 8.23], [8.96, 3.65, 9.76], [0.5, 8.2, 3.77], [10.78, 1.19, 4.96], [0.49, 0.23, 2.56], [6.44, 6.35, 10.34], [3.77, 2.21, 9.12], [1.55, 9.7, 1.93], [1.47, 2.53, 4.12], [10.18, 11.0, 0.96], [1.36, 1.12, 6.74], [1.26, 9.4, 8.35], [4.09, 4.2, 11.23], [7.93, 8.6, 11.18], [7.16, 7.0, 1.96], [3.52, 9.04, 5.42], [11.35, 5.61, 4.68], [7.23, 0.44, 0.45], [3.09, 6.64, 10.69], [5.05, 3.77, 6.51], [5.07, 11.46, 10.09], [3.82, 1.49, 5.49], [5.44, 9.05, 1.03], [6.2, 10.49, 5.31], [6.12, 2.31, 2.17], [1.23, 10.7, 4.8], [11.24, 11.02, 9.74], [9.44, 7.32, 3.59], [8.54, 6.36, 6.26], [2.27, 3.93, 6.12], [3.33, 7.85, 8.23], [2.7, 9.42, 11.09], [6.61, 7.73, 4.48], [3.72, 6.28, 5.89], [3.6, 5.02, 8.48], [9.99, 8.72, 8.62], [7.88, 9.69, 2.3], [8.38, 6.91, 8.66], [2.48, 7.16, 1.56], [10.14, 1.52, 11.2], [1.17, 1.67, 0.27], [0.35, 7.79, 11.41], [10.7, 10.82, 6.89], [10.29, 10.14, 3.64], [9.1, 6.0, 11.35], [5.7, 0.96, 7.52], [1.62, 3.78, 9.98]], "Pb": [[4.45, 7.74, 2.73], [6.66, 5.67, 7.7], [1.36, 7.12, 9.09], [8.21, 0.33, 5.95], [5.7, 3.79, 3.73], [4.1, 10.88, 4.43], [4.67, 8.26, 10.1], [1.98, 11.2, 9.76], [5.06, 11.36, 0.75], [6.36, 4.75, 0.38], [9.27, 4.34, 5.52], [1.8, 5.03, 4.05], [10.77, 6.31, 1.13], [8.98, 11.14, 10.39]]}}, "density": {"method": "The volume that VASP's r²SCAN+rVV10 gave after the learned potential's quench.", "known_error": "It was 4% from the measured density (root mean square) in 45 oxide glasses and dense films.", "g_per_cm3": 5.79}, "thermal_conductivity": {"method": "Calculated by the harmonic theory of Allen and Feldman, in r²SCAN+rVV10 without spin, by our plane-wave PAW DFT code. That relaxed the cell's atoms again at its volume, to 0.003 eV/Å, and found its force constants by perturbation theory, at 500 eV and Γ. They were interpolated to 4×4×4 wavevectors, with the long-ranged forces of the Born charges. A mode's diffusivity sums its couplings to the others by the heat flux, and we gave that sum's delta function a Gaussian's standard deviation of 0.99 meV, which is four spacings of the lower half of the modes. The modes have Bose–Einstein statistics, and the structure is frozen at every temperature. Anharmonicity, the long free paths of sound waves, any electrons' heat and a film's interfaces are left out.", "known_error": "It usually reads low, and it failed its check on films. For about 55 bulk oxide glasses at room temperature, it gave a median 0.8 of the measured value, and 0.65 to 1.1 for eight in ten. About a quarter of those were measured as diffusivities, which we multiplied by our own heat capacities. For 19 oxide and nitride films the median was 0.8 too, but that range was 0.5 to 1.6, and it predicted the changes between one laboratory's films no better than assuming none. In–Zn and In–Ga–Zn oxides read 0.45 to 0.75, and no oxide of Hf or Zr could be checked. Other temperatures are nearly unchecked, and the cold values can be much lower still, as Si₃N₄'s was at 100 K.", "at_300_k_w_per_m_k": 0.414, "along_x_y_and_z_at_300_k_w_per_m_k": [0.408, 0.393, 0.44], "by_temperature_w_per_m_k": {"100 K": 0.249, "150 K": 0.316, "200 K": 0.361, "250 K": 0.392, "300 K": 0.414, "400 K": 0.442, "500 K": 0.458, "600 K": 0.468}}, "dielectric_response": {"method": "Perturbation theory in r²SCAN+rVV10 by our DFT code, on a shifted 2×2×2 mesh, with the ions' part from the harmonic modes at Γ. One soft mode can dominate that part in a cell.", "known_error": "These weren't themselves checked against measurements. In 356 oxide cells both constants were a median 2% above those of a method in VASP, whose static constant erred by about 25% against measured oxides. That one was 1.6 to 1.8 times too high for five of nine films with much La or Zr, and only 0.4 to 0.6 of the four highest measured constants, those of Nb₂O₅, SrTa₂O₆, LaLuO₃ and a bismuth borate.", "electronic_dielectric_constant": 3.6, "static_dielectric_constant": 12.4, "mean_born_charges_e": {"Al": 2.71, "Ge": 3.39, "O": -1.99, "Pb": 2.91}}, "run_times": ["r²SCAN+rVV10 relaxation, perturbation theory with a field and Allen–Feldman sums in our DFT code (98 atoms): 671 s on 16 vCPUs (AMD EPYC)."]}